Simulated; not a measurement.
{"formula": "BaAu3Al", "space_group": "Immm", "property": "optical response and colour of a metal", "method": {"name": "r²SCAN", "program": "dft", "known_error": "In our tests on 21 metals, its reflectance near 633 nm missed the measured one by 4 percentage points in the median, but by 19 to 28 in copper, TiN and AuAl₂, and in an earlier test by 38 in VN."}, "notes": ["The spectrum is that of independent particles, without local fields or spin–orbit coupling. The free electrons' damping isn't calculated, but taken as 0.1 eV. The transitions between bands are smeared by 0.1 eV, and their lifetimes, which would smooth peaks and dips, are left out.", "A reflectance is a flat surface's at normal incidence, and the colour is that of its mirror reflection in daylight. They and ε are means over polarisations. The film is free-standing and has that mean ε, and the sunlight is AM1.5G. The sphere is far smaller than the wavelength, and a value for a range is a mean over photon energy.", "r²SCAN puts the filled d bands of Au too high, so any transitions from them begin too low, in a true metal by some tenths of an eV.", "The lowest plasmon is taken as the first energy at which ε₁ rises through zero with an ε₂ under 2, or under 5 if that zero is sharp."], "values": {"unscreened_plasma_energy_of_free_electrons_eV": 4.01, "least_unscreened_plasma_energy_over_polarisations_eV": 3.36, "polarisation_of_plasmon_and_onset": "along c", "lowest_plasmon_eV": null, "interband_onset_eV": null, "reflectance_percent": {"450 nm": 46, "550 nm": 56, "633 nm": 58, "650 nm": 59}, "permittivity_at_633_nm": {"ε1": -6.2, "ε2": 12}, "interband_ε2": {"0.5 eV": 49, "0.75 eV": 42, "1 eV": 32, "1.25 eV": 24, "1.5 eV": 19, "2 eV": 12, "3 eV": 7.4, "5 eV": 5.9}, "plasmonic_quality_−ε1/ε2_at_633_nm": 0.5, "colour_CIELAB": {"L*": 79, "a*": 1, "b*": 9, "C*": 9}, "sunlight_absorbed_by_an_opaque_piece_percent": 40, "daylight_through_a_10_nm_film_percent": 38, "width_of_hyperbolic_range_eV": 0.0, "absorption_of_a_small_sphere_in_water_um2_per_um3": {"400 to 700 nm": 28, "700 to 1350 nm": 6.1}, "mean_interband_ε2_from_800_to_2500_nm": 33}, "structure": {"cell": {"a": 6.932, "b": 8.216, "c": 8.633}, "sites": [["Ba", "4i", 0, 0, 0.2712], ["Au", "4j", 0.5, 0, 0.2482], ["Au", "8n", 0.3006, 0.1776, 0], ["Al", "4g", 0, 0.3374, 0]], "relaxed_in": "r²SCAN", "starting_structure": "a calculated one from the Alexandria database"}, "ground_state": {"method": "r²SCAN", "program": "dft", "energy_above_hull_meV_per_atom": 61, "magnetic_order": "none"}, "notes_on_the_results": {"notes": ["The free electrons' plasma energy is 4.01 eV (4.2 along a, 3.4 along b and 4.4 along c). The plasmon is given for light polarised along c, where the crystal conducts best. That polarisation's ε₁ first rises through zero at 7.76 eV, but with an ε₂ of 2.4 that is too damped to count as a plasmon. With such a loss a zero counts only if its width is under a fifth of its energy, and this one's width is more than that energy. That polarisation has no plasmon up to 19 eV.", "For light polarised along c, the ε₂ of the transitions between bands is already over 1 at 0.3 eV, the lowest energy that is looked at, so no onset is given.", "At 633 nm, by axis, ε is −10 + 12i along a, −4.4 + 15i along b and −4.0 + 10i along c. Depending on the polarisation, it reflects 67% along a, 56% along b and 52% along c, a contrast of 15 points.", "The absorption of a small sphere of it in water has no strong, clear peak between 0.5 and 5 eV, but rises to 80 μm² per μm³ by 5 eV. The sphere's plasmon needs ε₁ near −3.5 and a small ε₂.", "From 3.24 eV to 4.61 eV, ε₁ is negative for one polarisation and positive for another, and that is the widest of several such stretches. But to count as hyperbolic it has to be larger in size than ε₂ in both, and no such range is 0.05 eV wide. Within that stretch it comes nearest at 3.52 eV, where ε is 1.6 + 6.4i along a, 0.28 + 6.9i along b and −3.0 + 6.6i along c."]}, "run_times": {"this_property": ["r²SCAN single point with independent-particle optics (10 atoms, 256 k-points, 150 bands, k·p interpolation between the k-points): 2.6 min on 4 vCPUs (AMD EPYC)."]}}